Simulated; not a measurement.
{"formula": "Y3Fe5O12", "space_group": "Ia-3d", "property": "a calculation that gave no result", "of": "relaxed structure and ground state", "method": {"name": "vdW-DF3-opt2", "program": "VASP 6.6.1", "in_general": "The crystal is relaxed with density functional theory in VASP, a plane-wave PAW code, using vdW-DF3-opt2, a nonlocal van der Waals functional, with spin. DFT starts from a learned potential's guess (PET-MAD or PET-OMat) where that lies near the starting structure, and from the starting structure too where the guess goes far. A few collinear magnetic orders are tried wherever a moment survives, and the relaxation keeps the starting symmetry unless such an order lowers it. All this is at 0 K, for perfectly ordered crystals, without zero-point energy, spin–orbit coupling or a Hubbard U. VASP gives the energies, forces and stresses, and our own optimiser moves the atoms and the cell, with the stress corrected for the finite cutoff."}, "notes": ["Its times may leave out other runs that it had begun."], "structure": {"relaxed_in": null, "starting_structure": "a measured one from the Crystallography Open Database", "before_relaxation": {"space_group": "Ia-3d", "cell": {"a": 12.375}, "sites": [["Y", "24c", 0.125, 0, 0.25], ["Fe", "16a", 0, 0, 0], ["Fe", "24d", 0.375, 0, 0.25], ["O", "96h", 0.0269, 0.057, 0.6501]]}}, "notes_on_the_results": {"notes": ["It was stopped before it finished."]}, "run_times": {"this_calculation": ["The learned potential PET-OMat, first guess at the structure, which DFT may not use (80 atoms): 10 s on 4 vCPUs (Intel Xeon).", "VASP, vdW-DF3-opt2 single point (80 atoms, 2×2×2 k-mesh, spin-polarised, light settings): 22 min on 32 vCPUs (Intel Xeon).", "The learned potential PET-OMat, finite-difference Hessian to precondition DFT's relaxation (80 atoms): 9 s on 4 vCPUs (AMD EPYC).", "VASP, vdW-DF3-opt2 relaxation, unfinished (80 atoms, 3×3×3 k-mesh, spin-polarised): 10 h on 32 vCPUs (AMD EPYC).", "Together these used 332 vCPU-hours."]}}